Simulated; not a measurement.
{"formula": "LaAu2Zn4", "space_group": "P4_2/mnm", "property": "Mössbauer parameters", "of": {"nucleus": "197Au"}, "method": {"name": "r²SCAN", "program": "dft", "known_error": "Those of linear gold(I) were 11 to 38% too small, and those of square-planar gold(III) up to 1.9 mm/s off, most of all where the measured one is near zero."}, "notes": ["Spin–orbit coupling is left out, which can move the gradients at and beside Au. In our tests it moved some heavy elements' by next to nothing, and Bi's in Bi₂Se₃ by over half.", "The line was fitted to shifts from −1.47 to +2.45 mm/s, so one outside that range may be further off."], "values": {"sites": {"Au": {"isomer_shift_mm_per_s": null, "quadrupole_splitting_mm_per_s": 2.25, "Vzz_1e21_V_per_m2": 21.0, "asymmetry": 0.26, "Vzz_axis": "at right angles to c"}}}, "structure": {"cell": {"a": 7.785, "c": 4.289}, "sites": [["La", "2a", 0, 0, 0], ["Au", "4f", 0.2867, 0.2867, 0], ["Zn", "8i", 0.1487, 0.59, 0]], "relaxed_in": "r²SCAN", "starting_structure": "a calculated one from the Alexandria database"}, "ground_state": {"method": "r²SCAN", "program": "dft", "energy_above_hull_meV_per_atom": 15, "magnetic_order": "none"}, "notes_on_the_results": {"notes": ["The parameters are for atoms at rest. Velocities are for the γ ray of 77.3 keV. The splitting has the sign of eQVzz, for the ground level's tabulated quadrupole moment Q of +547 mb (Stone, IAEA, INDC(NDS)-0833, 2021).", "At Au the isomer shift comes out as +5.07 mm/s.", "By Löwdin's projections in the DFT code, Au's d orbitals hold 9.68 electrons, and dxy + dx²−y² − (dxz + dyz)/2 − dz² is +0.01, with z along the axis of Vzz. These counts move charge from anions to cations, so they compare only between sites with like neighbours, and to about 0.03 electron. A positive imbalance makes Vzz more positive, but uneven p orbitals, which aren't counted, often outweigh it.", "The isomer shift is against a source in Pt, from the density at the nucleus by a straight line that is fitted to the measured shifts of 12 sites. It misses those by nearly a fifth of their range, so the shift isn't given as a value."]}, "run_times": {"this_property": ["r²SCAN single point with electric field gradients (14 atoms, 704 k-points): 91 s on 4 vCPUs (Intel Xeon).", "r²SCAN single point with electric field gradients on a coarser k-mesh as a check (14 atoms, 350 k-points): 48 s on 4 vCPUs (Intel Xeon).", "r²SCAN single point (14 atoms, 350 k-points): 47 s on 4 vCPUs (AMD EPYC).", "Together these used 12 vCPU-minutes."]}}